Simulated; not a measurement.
{"formula": "K3NpO4(OH)2·2H2O", "space_group": "P2_1/c", "property": "a calculation that gave no result", "of": {"calculation": "Bader's analysis"}, "method": {"name": "Bader's analysis, for the crystal as relaxed in r²SCAN", "program": "dft"}, "notes": ["The remaining notes are on the crystal's structure and ground state.", "Where empty 5f levels set the gap, that in r²SCAN can be far narrower than a hybrid functional's, and we haven't tested it against measurement.", "With spin–orbit coupling a gap in r²SCAN is usually too narrow, so it needn't be nearer the real one than the gap without."], "structure": {"cell": {"a": 7.8, "b": 8.35, "c": 7.712, "beta": 119.4}, "sites": [["K", "2a", 0, 0, 0], ["K", "4e", 0.4133, 0.1943, 0.4595], ["Np", "2c", 0, 0, 0.5], ["O", "4e", 0.1347, 0.1954, 0.5793], ["O", "4e", 0.1714, 0.5657, 0.903], ["O", "4e", 0.224, 0.6048, 0.3206], ["O", "4e", 0.4467, 0.5025, 0.6879], ["H", "4e", 0.1916, 0.7155, 0.3328], ["H", "4e", 0.3634, 0.5406, 0.5479], ["H", "4e", 0.4306, 0.5378, 0.3032]], "relaxed_in": "r²SCAN", "starting_structure": "a calculated one from the Materials Project"}, "ground_state": {"method": "r²SCAN", "program": "dft", "energy_above_hull_meV_per_atom": 0, "magnetic_order": "none"}, "notes_on_the_results": {"notes": ["The DFT code has no result, since this run didn't finish."]}, "run_times": {"this_calculation": ["r²SCAN single point with Bader charges, stopped by an error, 3 runs (36 atoms, 90 k-points): 59 s to 2.9 min each on 16 vCPUs (AMD EPYC), summing to 5.2 min."]}}